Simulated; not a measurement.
{"formula": "Sr4Pd2Ga3", "space_group": "C2/m", "property": "optical response and colour of a metal", "method": {"name": "r²SCAN", "program": "dft", "known_error": "In our tests on 21 metals, its reflectance near 633 nm missed the measured one by 4 percentage points in the median, but by 19 to 28 in copper, TiN and AuAl₂, and in an earlier test by 38 in VN."}, "notes": ["The spectrum is that of independent particles, without local fields or spin–orbit coupling. The free electrons' damping isn't calculated, but taken as 0.1 eV. The transitions between bands are smeared by 0.1 eV, and their lifetimes, which would smooth peaks and dips, are left out.", "A reflectance is a flat surface's at normal incidence, and the colour is that of its mirror reflection in daylight. They and ε are means over polarisations. The film is free-standing and has that mean ε, and the sunlight is AM1.5G. The sphere is far smaller than the wavelength, and a value for a range is a mean over photon energy.", "The lowest plasmon is taken as the first energy at which ε₁ rises through zero with an ε₂ under 2, or under 5 if that zero is sharp. The strongest peak of energy loss can lie far higher. Over 8 eV ε₁ often grazes zero, so the plasmon can be many eV wide, and another zero could have counted. Its energy hasn't been tested against measurement."], "values": {"unscreened_plasma_energy_of_free_electrons_eV": 2.99, "least_unscreened_plasma_energy_over_polarisations_eV": 2.36, "polarisation_of_plasmon_and_onset": "in the direction in which the crystal conducts best", "lowest_plasmon_eV": 10.52, "interband_onset_eV": null, "reflectance_percent": {"450 nm": 46, "550 nm": 61, "633 nm": 63, "650 nm": 64}, "permittivity_at_633_nm": {"ε1": -8.2, "ε2": 11}, "interband_ε2": {"0.5 eV": 76, "0.75 eV": 47, "1 eV": 31, "1.25 eV": 22, "1.5 eV": 20, "2 eV": 11, "3 eV": 5.2, "5 eV": 3.9}, "plasmonic_quality_−ε1/ε2_at_633_nm": 0.72, "colour_CIELAB": {"L*": 82, "a*": -2, "b*": 14, "C*": 14}, "sunlight_absorbed_by_an_opaque_piece_percent": 38, "daylight_through_a_10_nm_film_percent": 43, "width_of_hyperbolic_range_eV": 0.0, "absorption_of_a_small_sphere_in_water_um2_per_um3": {"400 to 700 nm": 35, "700 to 1350 nm": 5.5}, "mean_interband_ε2_from_800_to_2500_nm": 36}, "structure": {"cell": {"a": 16.809, "b": 4.115, "c": 7.591, "beta": 109.32}, "sites": [["Sr", "4i", 0.2314, 0, 0.1899], ["Sr", "4i", 0.4242, 0, 0.6136], ["Pd", "4i", 0.4129, 0, 0.0475], ["Ga", "2a", 0, 0, 0], ["Ga", "4i", 0.0976, 0, 0.7551]], "relaxed_in": "r²SCAN", "starting_structure": "a calculated one from the Alexandria database"}, "ground_state": {"method": "r²SCAN", "program": "dft", "energy_above_hull_meV_per_atom": 84, "magnetic_order": "none"}, "notes_on_the_results": {"notes": ["The free electrons' plasma energy is 2.99 eV (3.8 along b, 2.6 at 15° from c and 2.4 at 34° from a). The plasmon is given for light polarised in the direction in which the crystal conducts best. With the transitions between bands, the lowest plasmon lies at 10.52 eV, where that polarisation's ε₁ rises through zero and ε₂, with the free electrons' part, is 0.73.", "For light polarised in the direction in which the crystal conducts best, the ε₂ of the transitions between bands is already over 1 at 0.3 eV, the lowest energy that is looked at, so no onset is given. A clear window, in which it stays under 1 just above the plasmon, is looked for only where the plasmon lies under 5 eV.", "At 633 nm, depending on the polarisation, the reflectance runs from 58 to 67%, a contrast of 8 points by the unrounded values.", "The absorption of a small sphere of it in water has no strong, clear peak between 0.5 and 5 eV, but rises to 107 μm² per μm³ by 5 eV. The sphere's plasmon needs ε₁ near −3.5 and a small ε₂.", "From 2.97 eV to 4.42 eV, ε₁ is negative for one polarisation and positive for another, and that is the widest of several such stretches. But to count as hyperbolic it has to be larger in size than ε₂ in both, and no such range is 0.05 eV wide. Within that stretch it comes nearest at 4.08 eV, where ε is −2.2 + 4.8i along b and 1.6 + 5.5i at 43° from c."]}, "run_times": {"this_property": ["r²SCAN single point with independent-particle optics (9 atoms, 288 k-points, 157 bands, k·p interpolation between the k-points): 46 s on 16 vCPUs (AMD EPYC)."]}}